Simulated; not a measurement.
{"formula": "In2SnBr6", "space_group": "R3", "property": "one free layer's structure and bands, and the energy to peel it off the crystal", "method": {"name": "r²SCAN+rVV10", "program": "dft", "known_error": "In our tests its exfoliation energies lay within the wide scatter of measurements for three crystals and 35% under the one measurement for a fourth, the gaps of 11 monolayers were on average a fifth narrower than tunnelling spectra give on a substrate (which itself narrows them), and the ionisation energies of three dichalcogenides were within 0.15 eV of the usual values on a substrate, so that with the narrow gaps their affinities came out 0.4 to 0.6 eV too large, while wide-gap BN's ionisation energy was 1.5 eV too small."}, "notes": ["A layer's two faces differ, and the crystal's layers all point one way, so the free layer's energy includes that of the field across it, which the crystal lacks.", "The layer is polar, so its ionisation energies and affinities are for its lower face and then its upper one, by the heights in its structure.", "The layer's values leave out spin–orbit coupling.", "The layer was relaxed with about 14 Å of vacuum between its images, keeping its symmetry, and wasn't tested for distortions or unstable vibrations. Its cell is converged to about 0.3% by its stress, with any steps made between relaxations in fixed cells.", "The space group and the ground state are the bulk crystal's, as are the sizes of the errors in the later notes, though their warnings about the method hold for the layer too.", "The remaining notes are on the crystal's structure and ground state.", "The gap of a halide in r²SCAN+rVV10 is typically 25 to 35% too narrow, by our tests."], "caution": "Some of these results are doubtful; see the notes after them.", "values": {"exfoliation_energy_meV_per_Å2": 27.3, "exfoliation_energy_meV_per_atom": 146, "exfoliation_energy_without_relaxing_the_layer_meV_per_Å2": 49.8, "layer_band_gap_eV": 2.08, "layer_gap_is_direct": false, "layer_least_direct_gap_eV": 2.39, "layer_valence_top_at": "K", "layer_conduction_bottom_at": "Γ", "layer_ionisation_energy_eV": [6.91, 4.89], "layer_electron_affinity_eV": [4.83, 2.81], "layer_step_in_vacuum_level_eV": 2.01, "layer_magnetic_order": "none", "layer_thickness_between_outermost_nuclei_Å": 4.77, "layer_strain_when_freed_percent": 1.1, "layer_spacing_in_the_crystal_Å": 6.09, "shortest_contact_between_layers_Å": 3.27}, "structure": {"free_layer": {"layer_group_in_its_standard_setting": "p3", "cell": {"a": 7.526, "b": 7.526, "gamma": 120.0}, "columns": ["element", "x", "y", "height_Å"], "atoms": [["In", 0.0, 0.0, -1.327], ["In", 0.3333, 0.6667, -0.289], ["Sn", 0.0, 0.0, 2.384], ["Br", 0.0928, 0.3436, -2.384], ["Br", 0.2508, 0.9072, -2.384], ["Br", 0.6564, 0.7492, -2.384], ["Br", 0.3213, 0.199, 0.796], ["Br", 0.801, 0.1223, 0.796], ["Br", 0.8777, 0.6787, 0.796]], "relaxed_in": "r²SCAN+rVV10"}, "bulk_crystal": {"cell": {"a": 7.441, "c": 18.257}, "sites": [["In", "3a", 0, 0, 0], ["In", "3a", 0, 0, 0.2746], ["Sn", "3a", 0, 0, 0.4766], ["Br", "9b", 0.0155, 0.4445, 0.039], ["Br", "9b", 0.0831, 0.7504, 0.8666]], "relaxed_in": "r²SCAN+rVV10", "starting_structure": "a calculated one from the Alexandria database"}}, "ground_state": {"method": "r²SCAN+rVV10", "program": "dft", "energy_above_hull_meV_per_atom": 30, "magnetic_order": "none"}, "notes_on_the_results": {"notes": ["Where the edges lie is less sure than the gap, since other valleys may come close.", "The layer's gap in HSE06 isn't given, since that is set up only for a layer with a gap of its own whose two faces' vacuum levels differ by under 0.5 eV.", "In the DFT code's r²SCAN+rVV10, with no dipole correction, the layer's gap is 2.06 eV with spin–orbit coupling and 2.08 eV without. Without the dipole correction, the field of the layer's images can move both these results, so neither can be set against the 2.08 eV that it has with that correction.", "The gap with spin–orbit coupling isn't given as a value, since its run lacks a dipole correction.", "The shortest contact between the crystal's layers is Sn–Br, which may be partly a chemical bond, unlike those in the van der Waals crystals of our tests."]}, "run_times": {"this_property": ["r²SCAN+rVV10 single point, 2 runs (9 atoms): 9 s (9 k-points, cell with vacuum) and 19 s (45 k-points) on 4 vCPUs (Intel Xeon).", "r²SCAN+rVV10 single point (9 atoms, 45 k-points): 6 s on 16 vCPUs (AMD EPYC).", "r²SCAN+rVV10 relaxation in a fixed cell, 3 runs (9 atoms, 9 k-points, cell with vacuum): from 16 s (9 steps) to 49 s (7 steps) on 4 vCPUs, summing to 1.7 min.", "r²SCAN+rVV10 single point, 2 runs (9 atoms, 9 k-points, cell with vacuum): 21 to 24 s each on 4 vCPUs (Intel Xeon).", "r²SCAN+rVV10 single point with band energies, 2 runs (9 atoms, 9 k-points, bands at 39 k-points, cell with vacuum): 8 to 14 s each on 16 vCPUs.", "r²SCAN+rVV10 single point with band energies, 2 runs (9 atoms, 9 k-points, bands at 15 k-points, cell with vacuum): 20 to 59 s each on 4 vCPUs.", "r²SCAN+rVV10+SOC single point with band energies (9 atoms, 9 k-points, bands at 9 k-points, cell with vacuum): 28 s on 16 vCPUs (Intel Xeon).", "Together these used 32 vCPU-minutes."]}}